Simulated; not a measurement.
{"formula": "Mg2Au8Sn", "space_group": "Immm", "property": "orbital make-up of the electronic states", "method": {"name": "r²SCAN, with Löwdin's projections of the states", "program": "our DFT code", "known_error": "In our tests on 61 crystals, our DFT code and VASP agreed within 0.05 eV on a centre and 1 point on a share nine times in ten, but another choice of orbitals often changes a share by 10 to 60% of itself, and typically moves a centre by 0.1 eV, or by 0.3 for an early metal's d and 0.7 for a metal's p."}, "notes": ["Our DFT code projects the states on free atoms' orbitals, made orthogonal by Löwdin's method, and our own script averages over energy, so counts and shares are approximate.", "A shell's centre is the mean energy of the middle 80% of its filled states, over all its element's atoms, and its marks are the means around their 10% and 90% points. Its count includes its share of the bonds, so a formally empty shell has one too.", "Energies are from the Fermi level, and states are counted down to −12 eV, or −17 for Sn 5s and Sn 5p. A shell may have gaps between its marks, so its centre is a mean and needn't be a level. Weight in a distant band can pull a mark far out, and the centre too.", "Densities of states are of both spins, and are converged to about 5%, except beside narrow peaks and in dips. Those at the Fermi level are averaged over about 0.1 eV, so beside a steep edge they take in its tail.", "These states are calculated without spin–orbit coupling, which would split Au 5d and Sn 5p."], "caution": "Some of these results are doubtful; see the notes after them.", "structure": {"cell": {"a": 4.556, "b": 6.785, "c": 13.087}, "sites": [["Mg", "4i", 0, 0, 0.1931], ["Au", "4g", 0, 0.2082, 0], ["Au", "4j", 0.5, 0, 0.3285], ["Au", "8l", 0, 0.2884, 0.3565], ["Sn", "2c", 0.5, 0.5, 0]], "relaxed_in": "r²SCAN", "starting_structure": "a calculated one from the Alexandria database"}, "values": {"filled_shells": {"Au 5d": {"electrons_per_atom": 9.8, "centre_eV": -4.66, "lower_mark_eV": -6.3, "upper_mark_eV": -3.0}, "Sn 5s": {"electrons_per_atom": 1.6, "centre_eV": -8.01, "lower_mark_eV": -10.3, "upper_mark_eV": -1.7}, "Sn 5p": {"electrons_per_atom": 3.1, "centre_eV": -4.18, "lower_mark_eV": -7.5, "upper_mark_eV": -0.7}}, "states_at_the_fermi_level_per_eV_per_atom": 0.29, "mean_states_per_eV_per_atom_in_ranges_from_the_fermi_level": {"−1.5 to 0 eV": 0.29, "−0.3 to 0 eV": 0.27, "0 to 0.3 eV": 0.3, "0 to 1.5 eV": 0.25}, "shares_at_the_fermi_level_percent": {"Au 5d": 17, "Sn 5p": 13, "Sn 5s": 4, "the rest": 65}, "states_at_the_fermi_level_per_eV_per_atom_of_its_element": {"Au 5d": 0.068, "Sn 5s": 0.14, "Sn 5p": 0.42}}, "ground_state": {"method": "r²SCAN", "program": "our DFT code", "energy_above_hull_meV_per_atom": 73, "magnetic_order": "none"}, "notes_on_the_results": {"notes": ["Within 1.5 eV of the Fermi level the density of states, per eV and atom and averaged over about 0.1 eV, is highest (0.33) at the lower end of that range. Within 1.5 eV of the Fermi level it is lowest (0.21) at +1.45 eV.", "The rest of the states lies in shells that aren't named, such as most elements' outer s, or in no orbital, as between the atoms. At the Fermi level it is so large that the named shells are a poor description. Most metals' empty p shells aren't projected on, so their neighbours' counts and shares take in part of that weight.", "The remaining notes are on the crystal's structure and ground state.", "The crystal's relaxation began in space group C2/m with 11 atoms in the primitive cell, and ended within 0.03 Å of the higher symmetry of space group Immm."]}, "run_times": {"this_property": ["Our DFT code, r²SCAN single point with density of states (11 atoms, 8×8×8 k-mesh, 15×15×15 k-mesh for the density of states): 54 s on 16 vCPUs (AMD EPYC)."]}}